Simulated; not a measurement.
{"material": "TiN on InGaP₂(001)", "family": "semiconductors under one contact", "design": {"semiconductor": "InGaP2", "face": "(001)", "contact": "TiN"}, "name": "TiN on InGaP₂(001)", "semiconductor": "InGaP2", "semiconductor_face": "(001)", "contact": "TiN", "contact_structure": "rock salt", "contact_space_group": "Fm-3m", "spin": "none, so any magnetic order is left out", "terminating_element": null, "segregated_element": null, "method": "Periodic cells of alternating semiconductor and contact, each with two interfaces and its own orientation of the contact, which takes the strain. The learned potential PET-MAD chose each cell's endings and arrangement. Our DFT code then relaxed all but the semiconductor's middle in r²SCAN (PAW, 480 eV). A barrier joins r²SCAN's Fermi level to the bulk's HSE06 band edges through the electrostatic potential in that middle, with spin–orbit coupling in the valence edge. It and the interface energy are means of the cell's two interfaces. The interface energy is against the bulk semiconductor and the strained contact, whose strain energy is the learned potential's, at the chemical potentials given, which are in the middle of any range that is left free, and against the pure element for any added atoms. That with no reservoir has each cell at the potentials that favour it least, of those that the two crystals allow with the difference between the two mixed elements held as given. A relaxation has settled once its forces are under 0.12 eV/Å and the next step promises under 0.03 eV, or once they are under 0.35 eV/Å and two steps have gained under 0.03 eV.", "check_against_measurements": {"summary": "The calculated electron barriers were compared with 84 published values, for cleanly laid metals and a few silicides on 16 semiconductors, and their difference between two semiconductors under one contact was 0.42 eV off (root mean square), or 0.38 eV without two partly finished cases. Diamond, SiC, GaN and ZnO were then set aside, as their barriers had been 0.6 to 1.2 eV off in separate checks of changing the contact, and on the other eleven it was 0.30 eV off, against 0.58 eV for predicting none, with barriers that were 0.16 eV too low on average, and nearly 0.4 eV on ZnS, ZnTe and CdTe. The difference between two contacts on one III–V crystal was worse than predicting none, and so was that between two nitrides or other such compounds on Si or Ge. On Ge, counting a later comparison, six of the seven contacts that were calculated under 0.35 eV measure 0.49 to 0.60. The ordered alloys, InAs, GaSb, AlSb, AlP, BP, BAs, BeTe, CdSe, the polar faces of CdS, compound contacts on any of these but Si and Ge, hole barriers, interface energies and the effect of changing the face are unchecked.", "properties": {"electron barrier": {"bar": "missed, with an error in a change of 0.42 eV, against a bar of 0.40 and 1.50 for predicting no change, once two partly finished cases are counted", "least_change_taken_as_resolved": "0.45 eV"}}, "failed": {"a barrier's change between two contacts on one III–V crystal": "an error in a change of 0.22 eV, against a bar of 0.40 and 0.17 for predicting no change", "a barrier's change between two nitrides or other such compounds on Si or Ge": "an error in a change of 0.36 eV, against a bar of 0.40 and 0.26 for predicting no change"}}, "notes": ["with one cell, the barrier is that of the arrangement found, and another search could give a different one", "every interface is clean and at 0 K; the search lets the outer 3 to 4 Å of each crystal mix, which for a reactive metal can take up most or all of the contact, as that may be only 11 Å thick", "the search is short and can miss the lowest arrangement, and the barriers have no image lowering or band bending", "the k-mesh is shifted to leave out the zone's centre, so states at a band's very edge aren't sampled; a negative barrier means that the Fermi level lies in the band, and its size is rough", "VASP supplied the band edges' small steps from the k-mesh to the true extrema, and the spin–orbit shift", "the two mixed elements' chemical potentials differ as the energies of formation of InP and GaP do, or as nearly as the contact allows", "InGaP₂ is an ordered crystal, which stands for the alloy with equal parts"], "caution": "Some of these results are doubtful; see the notes after them.", "electron_barrier_eV": 1.06, "hole_barrier_eV": 0.68, "hse06_band_gap_eV": 1.73, "interface_energy_J_per_m2": 1.56, "interface_energy_with_no_reservoir_J_per_m2": 1.93, "values_are": "means over the cells", "cells_without_a_result": 0, "barrier_standard_error_eV": 0.14, "barrier_standard_error_is": "from the 0.14 eV by which such a contact's cells usually scatter", "chemical_potentials_against_the_elements_eV": {"In": -0.35, "Ga": -0.64, "P": -0.35, "Ti": -1.95, "N": -1.95}, "cells": [{"contact_face": "(100)", "contact_strains_percent": [-0.3, -0.3], "area_angstrom2": 80.1, "formula": "Ga20In20N62P45Ti63", "electron_barrier_eV": 1.06, "hole_barrier_eV": 0.68, "interface_energy_J_per_m2": 1.56, "rough_electron_barriers_at_the_semiconductors_upper_and_lower_faces_from_the_field_in_its_middle_eV": [0.96, 1.16], "k_mesh": [4, 4, 1], "largest_force_eV_per_angstrom": 0.114, "relaxation_settled": true, "thickest_mixed_layer_angstrom": 0.0, "contact_atoms": 125, "contact_atoms_over_3.6_angstrom_from_the_semiconductors": 93, "structure_from_the_learned_potential": {"lattice_angstrom": [[4.002, 8.004, 0.0], [-8.004, 4.002, 0.0], [-1.91, 1.889, 40.561]], "species": ["Ti", "N", "N", "N", "N", "Ti", "Ti", "N", "N", "N", "Ti", "N", "Ti", "Ti", "Ti", "Ti", "Ti", "N", "Ti", "Ti", "Ti", "Ti", "Ti", "N", "N", "N", "Ti", "Ti", "N", "N", "N", "N", "Ti", "N", "Ti", "P", "P", "P", "P", "P", "In", "In", "In", "In", "In", "P", "P", "P", "P", "P", "Ga", "Ga", "Ga", "Ga", "Ga", "P", "P", "P", "P", "P", "In", "In", "In", "In", "In", "P", "P", "P", "P", "P", "Ga", "Ga", "Ga", "Ga", "Ga", "P", "P", "P", "P", "P", "In", "In", "In", "In", "In", "P", "P", "P", "P", "P", "Ga", "Ga", "Ga", "Ga", "Ga", "P", "P", "P", "P", "P", "In", "In", "In", "In", "In", "P", "P", "P", "P", "P", "Ga", "Ga", "Ga", "Ga", "Ga", "P", "P", "P", "P", "P", "N", "Ti", "Ti", "Ti", "Ti", "N", "N", "Ti", "Ti", "N", "N", "N", "N", "N", "N", "Ti", "Ti", "Ti", "Ti", "Ti", "Ti", "Ti", "Ti", "Ti", "Ti", "Ti", "Ti", "N", "N", "N", "N", "N", "N", "N", "N", "N", "N", "N", "N", "N", "N", "N", "N", "N", "N", "Ti", "Ti", "Ti", "Ti", "Ti", "Ti", "Ti", "Ti", "Ti", "N", "N", "N", "N", "N", "N", "N", "N", "N", "Ti", "Ti", "Ti", "Ti", "Ti", "Ti", "Ti", "Ti", "Ti", "N", "N", "N", "N", "N", "N", "N", "N", "N", "Ti", "Ti", "Ti", "Ti", "Ti", "Ti", "Ti", "Ti", "Ti"], "cartesian_positions_angstrom": [[-2.749, 10.744, -16.048], [-2.087, 2.09, -15.996], [-3.419, 6.1, -15.986], [-7.418, 4.757, -15.985], [-4.758, 3.429, -15.976], [-2.742, 4.1, -16.036], [-0.07, 2.782, -16.038], [-0.752, 4.759, -15.972], [0.587, 7.434, -15.969], [-6.08, 7.44, -15.964], [2.586, 8.083, -16.017], [-4.751, 10.092, -15.955], [-5.436, 5.442, -16.008], [-0.117, 9.418, -16.006], [1.232, 5.428, -16.003], [-1.4, 6.769, -16.001], [-4.075, 8.115, -15.979], [-2.086, 8.758, -15.926], [-3.431, 6.09, -14.003], [-2.088, 2.087, -13.992], [-7.45, 4.861, -13.986], [-4.664, 3.457, -13.976], [-4.846, 10.067, -13.943], [-0.088, 2.746, -13.921], [2.588, 8.121, -13.919], [-0.062, 9.445, -13.907], [-0.774, 4.734, -13.86], [0.62, 7.462, -13.844], [-2.775, 4.096, -13.872], [-1.406, 6.706, -13.866], [1.236, 5.452, -13.862], [-5.403, 5.462, -13.857], [-6.085, 7.44, -13.824], [-4.088, 8.065, -13.823], [-2.033, 8.629, -13.762], [-2.764, 10.812, -12.855], [-0.907, 4.028, -11.306], [0.893, 7.976, -11.291], [1.323, 3.721, -11.213], [-1.325, 8.232, -11.158], [-2.005, 2.004, -9.938], [-1.936, 10.512, -9.927], [1.829, 5.923, -9.878], [-6.09, 5.521, -9.878], [-1.82, 6.052, -9.839], [-4.025, 10.025, -8.479], [-3.981, 5.995, -8.463], [-3.976, 2.112, -8.308], [-0.045, 1.914, -8.288], [0.017, 6.001, -8.134], [-3.958, 4.066, -7.017], [-3.992, 8.012, -7.149], [-0.05, -0.057, -7.021], [0.005, 3.944, -6.972], [0.001, 8.078, -6.993], [-6.006, 4.001, -5.731], [2.05, 3.984, -5.735], [1.994, 8.001, -5.681], [-1.996, 4.005, -5.678], [-2.032, 8.023, -5.739], [-2.001, 10.005, -4.164], [-6.003, 6.003, -4.164], [2.001, 6.003, -4.164], [-2.001, 2.001, -4.164], [-2.001, 6.003, -4.164], [0.0, 10.005, -2.616], [-4.002, 6.003, -2.616], [-4.002, 10.005, -2.616], [0.0, 2.001, -2.616], [0.0, 6.003, -2.616], [-4.002, 4.002, -1.308], [-4.002, 8.004, -1.308], [0.0, 0.0, -1.308], [0.0, 4.002, -1.308], [0.0, 8.004, -1.308], [-6.003, 4.002, 0.0], [2.001, 4.002, 0.0], [2.001, 8.004, 0.0], [-2.001, 4.002, 0.0], [-2.001, 8.004, 0.0], [-2.001, 10.005, 1.549], [-6.003, 6.003, 1.549], [2.001, 6.003, 1.549], [-2.001, 2.001, 1.549], [-2.001, 6.003, 1.549], [0.0, 10.005, 3.098], [-4.002, 6.003, 3.098], [-4.002, 10.005, 3.098], [0.0, 2.001, 3.098], [0.0, 6.003, 3.098], [-4.002, 4.002, 4.406], [-4.002, 8.004, 4.406], [0.0, 0.0, 4.406], [0.0, 4.002, 4.406], [0.0, 8.004, 4.406], [-6.003, 3.988, 5.682], [2.03, 4.032, 5.732], [1.973, 7.963, 5.734], [-2.0, 4.002, 5.681], [-2.0, 7.998, 5.73], [-5.857, 5.987, 7.218], [-2.15, 2.006, 7.22], [-2.138, 10.025, 7.263], [-1.865, 5.97, 7.262], [2.001, 5.997, 7.373], [-0.001, 1.992, 8.516], [-3.835, 5.96, 8.797], [-0.17, 10.026, 8.8], [0.025, 5.914, 8.98], [-4.029, 10.076, 8.982], [0.019, 3.727, 10.081], [-0.022, 0.255, 10.079], [-3.877, 7.952, 10.159], [-0.127, 8.03, 10.162], [-4.007, 3.992, 10.184], [1.913, 8.685, 11.282], [-5.915, 7.3, 11.28], [-6.049, 5.033, 11.37], [-1.955, 2.946, 11.369], [-2.003, 7.987, 11.585], [2.005, 5.985, 13.891], [-1.361, 9.296, 13.897], [-2.635, 6.674, 13.898], [1.379, 8.005, 13.915], [-5.373, 7.964, 13.915], [-6.004, 3.269, 13.947], [-1.993, 4.698, 13.947], [-6.644, 5.277, 13.932], [-1.353, 2.687, 13.931], [-3.369, 1.98, 13.959], [-4.629, 5.985, 13.959], [0.626, 3.304, 13.969], [-0.62, 0.658, 13.97], [-3.402, 8.667, 13.996], [-0.595, 7.303, 13.996], [-3.998, 3.981, 14.037], [0.008, 5.328, 14.078], [-4.003, 10.638, 14.079], [-4.658, 5.999, 16.07], [-3.341, 1.966, 16.072], [-0.659, 0.674, 16.082], [0.664, 3.288, 16.081], [2.003, 5.984, 16.082], [-0.652, 7.338, 16.087], [-5.992, 3.302, 16.084], [-2.007, 4.663, 16.083], [-3.344, 8.631, 16.089], [-1.34, 9.306, 16.03], [-2.653, 6.661, 16.03], [1.355, 7.989, 16.033], [-5.348, 7.978, 16.033], [-1.345, 2.655, 16.037], [-6.651, 5.308, 16.038], [-3.998, 3.981, 16.042], [-4.001, 10.653, 16.061], [0.007, 5.313, 16.06], [2.006, 5.983, 18.209], [-3.333, 8.65, 18.21], [-0.66, 7.317, 18.209], [0.67, 3.313, 18.208], [-4.664, 5.982, 18.202], [-1.996, 4.65, 18.207], [-0.661, 0.647, 18.214], [-5.999, 3.313, 18.209], [-3.331, 1.98, 18.203], [-6.666, 5.319, 18.166], [-3.999, 3.983, 18.157], [-1.332, 2.647, 18.166], [-4.001, 10.654, 18.164], [-1.331, 9.316, 18.174], [1.34, 7.989, 18.167], [-5.336, 7.982, 18.167], [-2.665, 6.655, 18.171], [0.006, 5.317, 18.164], [-5.331, 7.985, 20.319], [-2.662, 6.65, 20.316], [0.008, 5.317, 20.316], [-6.664, 5.315, 20.32], [-3.996, 3.982, 20.309], [-1.329, 2.647, 20.318], [-3.997, 10.652, 20.324], [-1.328, 9.318, 20.317], [1.341, 7.983, 20.325], [-5.999, 3.315, 20.319], [-3.332, 1.982, 20.311], [-0.662, 0.648, 20.33], [-3.33, 8.653, 20.316], [-0.661, 7.32, 20.315], [2.006, 5.984, 20.32], [-4.665, 5.985, 20.312], [-1.996, 4.651, 20.315], [0.672, 3.317, 20.316], [-4.662, 5.984, 22.416], [-1.994, 4.65, 22.416], [0.674, 3.316, 22.429], [-5.998, 3.314, 22.429], [-3.328, 1.98, 22.422], [-0.661, 0.645, 22.446], [-3.328, 8.65, 22.43], [-0.66, 7.318, 22.429], [2.009, 5.984, 22.441], [-1.332, 9.319, 22.463], [1.337, 7.982, 22.49], [-3.995, 10.648, 22.488], [-2.66, 6.652, 22.466], [0.004, 5.321, 22.466], [-5.331, 7.988, 22.474], [-3.998, 3.986, 22.46], [-1.326, 2.654, 22.474], [-6.664, 5.318, 22.48]]}, "structure_relaxed_in_r2scan": {"lattice_angstrom": [[4.002, 8.004, 0.0], [-8.004, 4.002, 0.0], [-1.909, 1.894, 40.521]], "species": ["Ti", "N", "N", "N", "N", "Ti", "Ti", "N", "N", "N", "Ti", "N", "Ti", "Ti", "Ti", "Ti", "Ti", "N", "Ti", "Ti", "Ti", "Ti", "Ti", "N", "N", "N", "Ti", "Ti", "N", "N", "N", "N", "Ti", "N", "Ti", "P", "P", "P", "P", "P", "In", "In", "In", "In", "In", "P", "P", "P", "P", "P", "Ga", "Ga", "Ga", "Ga", "Ga", "P", "P", "P", "P", "P", "In", "In", "In", "In", "In", "P", "P", "P", "P", "P", "Ga", "Ga", "Ga", "Ga", "Ga", "P", "P", "P", "P", "P", "In", "In", "In", "In", "In", "P", "P", "P", "P", "P", "Ga", "Ga", "Ga", "Ga", "Ga", "P", "P", "P", "P", "P", "In", "In", "In", "In", "In", "P", "P", "P", "P", "P", "Ga", "Ga", "Ga", "Ga", "Ga", "P", "P", "P", "P", "P", "N", "Ti", "Ti", "Ti", "Ti", "N", "N", "Ti", "Ti", "N", "N", "N", "N", "N", "N", "Ti", "Ti", "Ti", "Ti", "Ti", "Ti", "Ti", "Ti", "Ti", "Ti", "Ti", "Ti", "N", "N", "N", "N", "N", "N", "N", "N", "N", "N", "N", "N", "N", "N", "N", "N", "N", "N", "Ti", "Ti", "Ti", "Ti", "Ti", "Ti", "Ti", "Ti", "Ti", "N", "N", "N", "N", "N", "N", "N", "N", "N", "Ti", "Ti", "Ti", "Ti", "Ti", "Ti", "Ti", "Ti", "Ti", "N", "N", "N", "N", "N", "N", "N", "N", "N", "Ti", "Ti", "Ti", "Ti", "Ti", "Ti", "Ti", "Ti", "Ti"], "cartesian_positions_angstrom": [[-2.743, 10.738, -16.071], [-2.088, 2.092, -15.965], [-3.422, 6.096, -15.965], [-7.429, 4.758, -15.968], [-4.755, 3.428, -15.958], [-2.759, 4.097, -16.025], [-0.054, 2.777, -16.041], [-0.761, 4.763, -15.974], [0.585, 7.425, -15.968], [-6.084, 7.439, -15.96], [2.576, 8.073, -16.015], [-4.754, 10.094, -15.938], [-5.441, 5.442, -16.015], [-0.124, 9.403, -16.016], [1.237, 5.428, -16.003], [-1.401, 6.782, -15.994], [-4.083, 8.113, -16.001], [-2.092, 8.754, -15.934], [-3.45, 6.094, -13.984], [-2.091, 2.084, -13.968], [-7.453, 4.857, -13.968], [-4.676, 3.452, -13.949], [-4.838, 10.06, -13.919], [-0.089, 2.739, -13.938], [2.599, 8.112, -13.938], [-0.076, 9.448, -13.924], [-0.79, 4.746, -13.848], [0.633, 7.455, -13.822], [-2.786, 4.095, -13.878], [-1.418, 6.706, -13.878], [1.246, 5.452, -13.875], [-5.416, 5.451, -13.878], [-6.098, 7.437, -13.819], [-4.09, 8.075, -13.844], [-2.019, 8.63, -13.76], [-2.765, 10.818, -12.731], [-0.909, 4.012, -11.325], [0.904, 7.964, -11.301], [1.313, 3.699, -11.226], [-1.307, 8.237, -11.17], [-2.008, 1.996, -9.939], [-1.955, 10.515, -9.934], [1.836, 5.902, -9.88], [-6.075, 5.522, -9.842], [-1.808, 6.052, -9.846], [-4.028, 10.018, -8.473], [-3.959, 6.0, -8.45], [-3.982, 2.112, -8.32], [-0.054, 1.907, -8.288], [0.022, 5.997, -8.14], [-3.956, 4.065, -7.017], [-3.99, 8.015, -7.135], [-0.053, -0.068, -7.016], [0.002, 3.939, -6.975], [0.001, 8.079, -6.999], [-6.006, 4.002, -5.739], [2.041, 3.985, -5.739], [1.986, 8.003, -5.685], [-1.993, 4.005, -5.681], [-2.026, 8.021, -5.74], [-2.001, 10.005, -4.164], [-6.003, 6.003, -4.164], [2.001, 6.003, -4.164], [-2.001, 2.001, -4.164], [-2.001, 6.003, -4.164], [0.0, 10.005, -2.616], [-4.002, 6.003, -2.616], [-4.002, 10.005, -2.616], [0.0, 2.001, -2.616], [0.0, 6.003, -2.616], [-4.002, 4.002, -1.308], [-4.002, 8.004, -1.308], [0.0, 0.0, -1.308], [0.0, 4.002, -1.308], [0.0, 8.004, -1.308], [-6.003, 4.002, 0.0], [2.001, 4.002, 0.0], [2.001, 8.004, 0.0], [-2.001, 4.002, 0.0], [-2.001, 8.004, 0.0], [-2.001, 10.005, 1.549], [-6.003, 6.003, 1.549], [2.001, 6.003, 1.549], [-2.001, 2.001, 1.549], [-2.001, 6.003, 1.549], [0.0, 10.005, 3.098], [-4.002, 6.003, 3.098], [-4.002, 10.005, 3.098], [0.0, 2.001, 3.098], [0.0, 6.003, 3.098], [-4.002, 4.002, 4.406], [-4.002, 8.004, 4.406], [0.0, 0.0, 4.406], [0.0, 4.002, 4.406], [0.0, 8.004, 4.406], [-6.002, 3.992, 5.696], [2.026, 4.031, 5.74], [1.976, 7.968, 5.74], [-2.002, 4.005, 5.695], [-2.001, 8.0, 5.742], [-5.861, 5.991, 7.228], [-2.144, 2.006, 7.228], [-2.137, 10.027, 7.274], [-1.867, 5.972, 7.274], [2.002, 5.999, 7.37], [-0.0, 1.995, 8.544], [-3.843, 5.961, 8.813], [-0.16, 10.03, 8.811], [0.032, 5.918, 8.99], [-4.034, 10.076, 8.992], [0.024, 3.743, 10.098], [-0.025, 0.246, 10.097], [-3.884, 7.954, 10.174], [-0.117, 8.038, 10.174], [-4.005, 3.992, 10.195], [1.907, 8.704, 11.314], [-5.909, 7.288, 11.315], [-6.044, 5.026, 11.389], [-1.96, 2.962, 11.393], [-2.001, 7.991, 11.608], [2.006, 5.982, 13.892], [-1.359, 9.298, 13.883], [-2.634, 6.671, 13.889], [1.38, 8.02, 13.899], [-5.372, 7.949, 13.896], [-6.006, 3.266, 13.959], [-1.988, 4.7, 13.961], [-6.657, 5.263, 13.916], [-1.337, 2.701, 13.915], [-3.367, 1.982, 13.978], [-4.629, 5.984, 13.979], [0.629, 3.314, 13.996], [-0.619, 0.649, 13.992], [-3.398, 8.66, 14.025], [-0.597, 7.307, 14.022], [-3.999, 3.98, 14.014], [0.015, 5.338, 14.055], [-4.006, 10.63, 14.057], [-4.667, 6.012, 16.081], [-3.328, 1.951, 16.078], [-0.664, 0.683, 16.079], [0.673, 3.28, 16.085], [2.004, 5.983, 16.083], [-0.656, 7.352, 16.085], [-5.989, 3.307, 16.08], [-2.002, 4.659, 16.08], [-3.333, 8.619, 16.087], [-1.337, 9.32, 16.026], [-2.654, 6.651, 16.022], [1.352, 7.982, 16.035], [-5.345, 7.987, 16.036], [-1.338, 2.661, 16.038], [-6.656, 5.304, 16.039], [-3.997, 3.981, 16.026], [-3.997, 10.649, 16.04], [0.007, 5.319, 16.041], [2.008, 5.984, 18.192], [-3.335, 8.654, 18.185], [-0.656, 7.315, 18.185], [0.668, 3.314, 18.19], [-4.661, 5.978, 18.186], [-1.995, 4.652, 18.192], [-0.657, 0.647, 18.197], [-6.0, 3.311, 18.192], [-3.332, 1.985, 18.184], [-6.661, 5.32, 18.192], [-3.999, 3.982, 18.159], [-1.331, 2.646, 18.187], [-4.004, 10.652, 18.166], [-1.332, 9.306, 18.214], [1.345, 7.996, 18.19], [-5.339, 7.972, 18.196], [-2.661, 6.663, 18.2], [0.014, 5.317, 18.171], [-5.329, 7.984, 20.314], [-2.662, 6.653, 20.305], [0.005, 5.316, 20.287], [-6.67, 5.317, 20.308], [-3.997, 3.983, 20.291], [-1.327, 2.645, 20.306], [-3.998, 10.654, 20.29], [-1.33, 9.317, 20.302], [1.34, 7.985, 20.31], [-5.992, 3.313, 20.316], [-3.335, 1.985, 20.292], [-0.665, 0.641, 20.309], [-3.333, 8.657, 20.289], [-0.656, 7.321, 20.296], [2.006, 5.986, 20.309], [-4.662, 5.979, 20.29], [-2.002, 4.649, 20.309], [0.672, 3.322, 20.296], [-4.664, 5.988, 22.4], [-1.998, 4.652, 22.4], [0.675, 3.322, 22.41], [-5.994, 3.317, 22.417], [-3.329, 1.984, 22.405], [-0.667, 0.645, 22.42], [-3.328, 8.646, 22.408], [-0.666, 7.323, 22.408], [2.008, 5.984, 22.419], [-1.331, 9.323, 22.396], [1.329, 7.977, 22.44], [-3.985, 10.644, 22.417], [-2.661, 6.645, 22.426], [-0.004, 5.323, 22.404], [-5.331, 7.986, 22.436], [-4.0, 3.992, 22.417], [-1.323, 2.66, 22.429], [-6.662, 5.318, 22.43]]}}], "notes_on_the_results": {"notes": ["in cell 1 the two interfaces together are rich in the semiconductor's anions, as the search could choose among a face's endings and add atoms; a real contact with fewer to draw on could have another barrier", "the search could add or remove atoms at the chemical potentials given, as if from a reservoir, and the interface energy includes what that gained; had the two crystals been their only source, with pure elements left over or the alloy's proportions shifted, the same cells would give 1.93 J/m², or less if those elements reacted in turn", "along (001) this ordered alloy is a stack of pure planes, and the search tried only three of each face's four endings, so which parent compound's layer meets the contact, and a surplus of up to a plane, may come from that limit or from only a slight preference"]}, "run_times": ["structure search with the learned potential PET-MAD, 6 runs (116 to 234 atoms): 528 to 1,120 s each on 16 vCPUs (AMD EPYC).", "r²SCAN relaxation in our DFT code (210 atoms): 223 s on 16 vCPUs (Intel Xeon).", "r²SCAN single point in our DFT code (210 atoms): 865 s on 60 vCPUs (AMD EPYC)."]}